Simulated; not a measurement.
{"subject": "Diffusion of one Co adatom on Al(111) with Zn in a quarter of its top layer", "series": ["Adatoms on Al(111) with Zn in a quarter of its top layer, in which the adatom changes", "Co adatoms on Al(111), with a solute in a quarter of its top layer, in which the solute changes"], "substrate": "The cell has Al₆₀Zn₄ and one adatom, in 11.28 × 11.28 Å at 60°, and is 22.4 Å high. It was cut from the fcc crystal (a = 3.990 Å in r²SCAN+rVV10), with close-packed rows along x, and its lowest 32 atoms are held. The added element's arrangement is a chosen model, p(2×2), and wasn't compared with others, such as mixed, clustered or misfitted ones. The clean slab was relaxed in each semilocal method, also from one random shake, which found nothing lower by over 0.02 eV. No other reconstruction was tried, whatever the real face does.", "method": {"r²SCAN+rVV10": "Plane-wave PAW in the DFT code, with a cutoff of 510 eV (the middle of a smooth one), 3 × 3 k-points centred on Γ, Gaussian smearing of 0.15 eV extrapolated to zero, and a dipole correction. Spin is collinear, with a free moment. Each site and saddle is converged to 0.03 eV/Å on DFT's own forces, and each saddle's DFT curvature along its path is negative or nearly zero, unless a doubt says otherwise. Forces had an SCF tolerance of 1e-6 eV an atom, which is looser than the default. Each energy had the default, and the program's search for lower electronic states.", "PBEsol": "Converged in the same way at its own lattice constant (+0.6%), with a cutoff of 420 eV. r²SCAN+rVV10's points didn't give its barriers, so it had a search of its own, from those paths.", "RPBE": "Converged in the same way at its own lattice constant (+1.9%), with a cutoff of 420 eV. r²SCAN+rVV10's points didn't give its barriers, so it had a search of its own, from those paths.", "search": "The learned potential PET-OMat-S v1.0.0, corrected to this case's 54 r²SCAN+rVV10 points, proposed the structures. From 9 unlike places it found 5 sites and traced 7 paths between sites. Exchange with the surface's atoms isn't covered. Every energy here is DFT's, but which sites a saddle joins, and the stability of each point in other directions, rest on that corrected potential.", "left_out": "The energies have no zero-point or thermal part, and no spin–orbit coupling. The cell is neutral, and the surface has no defects but those named."}, "known_errors": ["No measurement on a strained, capped, alloyed or partly covered metal was compared. Against 87 measured barriers on flat faces, mostly of metals, r²SCAN+rVV10's median error is 26% (0.08 eV), more often too high than too low, which misses our mark of 20%. Between cases that share an adatom or a substrate and differ by over 0.1 eV, it has the right order in 169 of 186 pairs, with a mean error of 47% of the mean difference. The measurements have errors too, and those of different laboratories sometimes differ severalfold. On the 67 that all three have, the median errors are 25% in r²SCAN+rVV10, 26% in PBEsol and 19% in RPBE.", "Against 26 measured adsorption energies of metal atoms, nearly all on metals, r²SCAN+rVV10's median error is 26% (0.53 eV; always guessing the measured median gives 15%), and it binds too strongly in 21. That misses our mark of 10%.", "A harder search from other starts, begun on another potential, was made for 24 random cases of this sort. It changed none of 31 barriers by over 0.03 eV, and 2 more had a value in only one of the searches. Rearranged structures are only met by chance, and it met one over 0.1 eV below the usual search's lowest in 1 of those cases. In one its lowest site was 1.6 eV (20%) higher.", "In 15 random cases on flat metals, two more layers with a finer k-mesh and more vacuum changed barriers by a mean of 0.01 eV (2% of their mean size) and at most 0.03 eV, and adsorption energies by a mean of 0.04 eV (1% or less of their mean size) and at most 0.14 eV. In 1 case the larger cell gave no barrier. In one more the two cells' lowest sites were unlike structures, 2.8 eV apart.", "In 11 random cases on flat metals, a wider cell changed barriers by a mean of 0.01 eV (3% of their mean size) and at most 0.07 eV, and adsorption energies by a mean of 0.04 eV (1% of their mean size) and at most 0.11 eV. In one more the two cells' lowest sites were unlike structures, 1.1 eV apart."], "meanings": "An adsorption energy is from the clean slab and the free atom, and is negative where the atom binds. A barrier for hopping is the highest saddle on the lowest route that was found from the adatom's lowest site to a copy of it, less that site's energy. A structure counts as rearranged, and not as a site, if an atom of the slab has left its place, or if the adatom lies over 2 Å below where it would touch the slab from above (by covalent radii). In an exchange the adatom takes a surface atom's place, and that atom becomes the adatom. Its barrier also counts from the lowest site.", "doubts": ["Some of these results are doubtful; see the notes after them."], "energies_eV": {"barrier for hopping, in the easiest direction": {"r²SCAN+rVV10": 0.182, "RPBE": 0.447}, "barrier for exchange with a surface atom": {"PBEsol": 0.16, "RPBE": 0.173}, "adsorption energy": {"r²SCAN+rVV10": -3.201, "PBEsol": -4.301, "RPBE": -3.172}, "adsorption energy in the rearranged structure": {"r²SCAN+rVV10": -5.057}}, "not_found": ["The barrier for hopping in the easiest direction isn't given in PBEsol, as PBEsol's lowest route runs below the site from which it starts, by 0.18 eV on the corrected potential, so the atom may be trapped on the way. That route's top lies 0.40 eV above the site."], "agreement_between_methods": ["The barrier for hopping spans 0.265 eV among these 2 methods, or 84% of their mean size.", "The adsorption energy spans 1.129 eV among these 3 methods, or 32% of their mean size.", "They agree on the sign of each energy that more than one of them gives."], "rates_per_second": {"about": "At 25, 100, 250 and 400 °C, for crossing one copy of that saddle from the site that its barrier counts from, by transition-state theory with no tunnelling or recrossing. Every method takes r²SCAN+rVV10's prefactors, which treat the adatom alone, on a held slab, as a quantum harmonic oscillator. The prefactors haven't been checked against measurements, and an error of 0.1 eV in a barrier changes a rate 49-fold at 25 °C and 5.6-fold at 400 °C.", "hopping, in the easiest direction": {"prefactor": "4.6e12, 4.6e12, 4.5e12, 4.5e12 (from vibrations of 3.4, 4.9 and 5.5 THz at the site, and 4.3 and 4.7 THz across the saddle)", "r²SCAN+rVV10": "3.9e9, 1.6e10, 8.0e10, 2.0e11", "RPBE": "1.3e5, 4.2e6, 2.2e8, 2.0e9", "fastest_over_slowest": "3.0e4, 3.8e3, 3.6e2, 96"}, "exchange with a surface atom": {"prefactor": "4.6e12, 4.6e12, 4.5e12, 4.5e12 (assumed to be that for hopping in the easiest direction, so these rates may be tenfold off or more)", "note": "The barrier is under 3 kT from 400 °C in PBEsol and RPBE. The motion is then no longer by separate hops, and the rate is only a scale.", "PBEsol": "9.1e9, 3.1e10, 1.3e11, 2.9e11", "RPBE": "5.5e9, 2.1e10, 9.7e10, 2.3e11", "fastest_over_slowest": "1.7, 1.5, 1.3, 1.3"}}, "routes_in_r²SCAN+rVV10": {"barrier for hopping, in the easiest direction": "Routes of this height span the whole plane. On the corrected potential one of them has 4 moves, of 1.8, 0.7, 3.1 and 0.7 Å, and advances by (5.6, 0.0) Å."}, "sites_and_saddles_in_r²SCAN+rVV10": {"lowest site": {"place": "0.3 Å from a bridge", "nearest_neighbours_A": "1 Zn at 2.33, 1 Al at 2.33, 1 Al at 2.46, 1 Al at 2.73", "height_over_the_clean_slab's_outermost_atom_A": 1.4, "most_displaced_atom_of_the_slab": "Zn, by 0.45 Å", "adatom's_Hirshfeld_moment_muB": 1.89, "cell's_moment_muB": 1.79, "change_in_the_work_function_eV": -0.06, "atoms_around_the_adatom_A": "Co 0.00 0.00 0.00; Zn 0.51 -1.67 -1.54; Al -1.14 1.50 -1.37; Al 1.71 1.24 -1.26; Al -2.16 -1.13 -1.22; Al 0.38 0.38 -3.62; Al 3.17 -1.24 -1.36; Al 0.42 3.82 -1.42; Al -1.02 -3.82 -1.41"}, "saddle of the hop": {"energy_over_the_lowest_site_eV": 0.182, "place": "0.3 Å from an fcc hollow (above no atom of the second layer)", "nearest_neighbours_A": "2 Al at 2.35, 1 Al at 2.43", "height_over_the_clean_slab's_outermost_atom_A": 1.67, "most_displaced_atom_of_the_slab": "Al, by 0.18 Å", "adatom's_Hirshfeld_moment_muB": 1.82, "cell's_moment_muB": 1.69, "change_in_the_work_function_eV": -0.15, "adatom's_rough_share_of_the_motion_along_the_path": 0.55, "atoms_around_the_adatom_A": "Co 0.00 0.00 0.00; Al -1.23 -1.11 -1.66; Al 0.34 1.63 -1.66; Al 1.64 -0.95 -1.53; Zn -2.45 1.41 -1.62; Zn 3.14 1.50 -1.72; Zn 0.27 -3.48 -1.72; Al -1.12 0.65 -3.94"}, "other site 1": {"energy_over_the_lowest_site_eV": 0.156, "place": "a bridge", "nearest_neighbours_A": "1 Al at 2.28, 1 Al at 2.29, 1 Al at 2.52, 1 Zn at 2.66", "height_over_the_clean_slab's_outermost_atom_A": 1.5, "most_displaced_atom_of_the_slab": "Al, by 0.33 Å", "adatom's_Hirshfeld_moment_muB": 1.69, "cell's_moment_muB": 1.61, "change_in_the_work_function_eV": -0.09, "atoms_around_the_adatom_A": "Co 0.00 0.00 0.00; Al 1.70 -0.02 -1.53; Al -1.70 -0.02 -1.53; Al 0.00 2.18 -1.26; Zn 0.00 -2.29 -1.35; Al 0.00 -0.83 -3.76; Zn 2.91 2.45 -1.56; Zn -2.91 2.45 -1.56; Al 2.91 -2.54 -1.50; Al -2.92 -2.54 -1.50"}, "rearranged structure": {"energy_over_the_lowest_site_eV": -1.856, "place": "beneath the surface", "nearest_neighbours_A": "2 Al at 2.33, 2 Al at 2.35, 1 Zn at 2.36, 2 Al at 2.56, 1 Al at 2.66", "height_over_the_clean_slab's_outermost_atom_A": -0.6, "most_displaced_atom_of_the_slab": "Zn, by 1.37 Å, with its neighbours 1 Co at 2.36, 2 Al at 2.51, 2 Al at 2.66 Å", "adatom's_Hirshfeld_moment_muB": 0.0, "change_in_the_work_function_eV": 0.0, "atoms_around_the_adatom_A": "Co 0.00 0.00 0.00; Al 0.72 -1.27 -1.81; Al -0.74 1.26 -1.81; Al 0.78 2.12 0.63; Al 2.23 -0.38 0.63; Zn -1.52 -0.88 1.58; Al -1.96 1.55 0.58; Al 0.36 -2.47 0.57; Al -2.01 -1.16 -1.30; Al 2.04 1.18 -1.68; Al -3.89 -0.55 0.82; Al -2.41 -3.09 0.82; Al 0.68 0.39 -3.98; Al -3.57 1.17 -1.70; Al -0.77 -3.67 -1.70; Al 3.55 -1.24 -1.72; Al 0.70 3.69 -1.72; Al 3.60 2.08 0.58"}}, "in_the_other_searches": {"PBEsol": {"lowest site": {"place": "an hcp hollow (above an atom of the second layer)", "nearest_neighbours_A": "3 Al at 2.24", "size_of_the_adatom's_moment_muB": 0.0}, "saddle of the easiest hop": {"nearest_neighbours_A": "1 Al at 2.18, 1 Al at 2.29, 1 Zn at 2.41", "size_of_the_adatom's_moment_muB": 0.28}}, "RPBE": {"lowest site": {"place": "an hcp hollow (above an atom of the second layer)", "nearest_neighbours_A": "3 Al at 2.28", "size_of_the_adatom's_moment_muB": 0.5}, "saddle of the easiest hop": {"place": "an fcc hollow (above no atom of the second layer)", "nearest_neighbours_A": "1 Al at 2.29, 1 Al at 2.31, 1 Zn at 2.40", "size_of_the_adatom's_moment_muB": 1.03}}}, "clean_surface": {"work_function_eV": {"r²SCAN+rVV10": 4.08, "PBEsol": 4.04, "RPBE": 3.88}, "top_layer's_d_band_centre_from_the_Fermi_level_eV": {"r²SCAN+rVV10": {"Zn": -7.61}}}, "free_atom": {"moment_muB": {"r²SCAN+rVV10": 3.0, "PBEsol": 3.0, "RPBE": 3.0}}, "notes_on_the_results": {"doubts": ["r²SCAN+rVV10 converged on a lower minimum than the one given, which the search's last paths don't include, so it may have missed a lower site.", "RPBE converged on a lower saddle than the one given, which the search's last paths don't include, so it may have missed a lower route.", "The search met a structure in which the atom has gone beneath the surface, or displaced or reacted with its atoms, and which is 1.86 eV lower in r²SCAN+rVV10, 2.07 eV lower in PBEsol and 1.41 eV lower in RPBE. So any barriers are those of a metastable adatom, and the barrier to that structure, which wasn't calculated, may be lower.", "The methods give the adatom unlike spins at its lowest site, with 1.9 μB in r²SCAN+rVV10, 0.0 μB in PBEsol and 0.5 μB in RPBE."]}, "run_times": ["r²SCAN+rVV10 relaxation of a bulk metal in the DFT code (1 atoms): 7 s on 8 vCPUs (AMD EPYC).", "r²SCAN+rVV10 relaxation of a clean slab (64 atoms): 90 s on 16 vCPUs (AMD EPYC).", "search for sites and paths on the learned potential PET-OMat-S v1.0.0 (65 atoms): 352 s on 8 vCPUs (AMD EPYC).", "r²SCAN+rVV10 single points that steer the search in the DFT code, 8 runs (65 atoms): 53 to 327 s each on 16 vCPUs (AMD EPYC, AMD EPYC 9755, Intel Xeon, Intel Xeon 6975P-C).", "search for sites and paths on the learned potential PET-OMat-S v1.0.0, corrected to the DFT points so far, 45 runs (65 atoms): 156 to 903 s each on 8 vCPUs (AMD EPYC, Intel Xeon).", "r²SCAN+rVV10 points that settle a minimum, and its search for lower states, in the DFT code, 4 runs (65 atoms): 318 to 1,342 s each on 16 vCPUs (AMD EPYC, Intel Xeon).", "r²SCAN+rVV10 points that settle a saddle, and its search for lower states, in the DFT code, 5 runs (65 atoms): 301 to 1,770 s each on 16 vCPUs (AMD EPYC, Intel Xeon).", "r²SCAN+rVV10 single point of a clean slab, with the search for lower states, in the DFT code (64 atoms): 240 s on 16 vCPUs (AMD EPYC 9755).", "r²SCAN+rVV10 states of a free atom in the DFT code (1 atoms): 152 s on 8 vCPUs (AMD EPYC).", "r²SCAN+rVV10 single points for the adatom's vibrations in the DFT code, 2 runs (65 atoms): 413 to 1,068 s each on 16 vCPUs (Intel Xeon).", "PBEsol relaxation of a bulk metal in the DFT code (1 atoms): 5 s on 8 vCPUs (AMD EPYC).", "PBEsol relaxation of a clean slab, 2 runs (64 atoms): 21 to 121 s each on 16 vCPUs (AMD EPYC, Intel Xeon).", "PBEsol single point of a clean slab, with the search for lower states, in the DFT code (64 atoms): 141 s on 16 vCPUs (Intel Xeon).", "PBEsol states of a free atom in the DFT code (1 atoms): 26 s on 8 vCPUs (AMD EPYC).", "PBEsol points that settle a minimum, and its search for lower states, in the DFT code, 6 runs (65 atoms): 93 to 895 s each on 16 vCPUs (AMD EPYC, Intel Xeon).", "PBEsol points that settle a saddle, and its search for lower states, in the DFT code, 6 runs (65 atoms): 166 to 697 s each on 16 vCPUs (AMD EPYC, Intel Xeon).", "PBEsol single points that steer the search in the DFT code, 6 runs (65 atoms): 41 to 122 s each on 16 vCPUs (AMD EPYC, Intel Xeon).", "PBEsol points that settle a saddle, and its search for lower states, in the DFT code, 8 runs (65 atoms): 27 to 69 s each on one H100.", "RPBE relaxation of a bulk metal in the DFT code (1 atoms): 6 s on 8 vCPUs (AMD EPYC).", "RPBE relaxation of a clean slab, 2 runs (64 atoms): 21 to 76 s each on 16 vCPUs (Intel Xeon).", "RPBE single point of a clean slab, with the search for lower states, in the DFT code (64 atoms): 123 s on 16 vCPUs (AMD EPYC).", "RPBE states of a free atom in the DFT code (1 atoms): 30 s on 8 vCPUs (AMD EPYC).", "RPBE points that settle a minimum, and its search for lower states, in the DFT code, 6 runs (65 atoms): 83 to 284 s each on 16 vCPUs (AMD EPYC, Intel Xeon).", "RPBE points that settle a saddle, and its search for lower states, in the DFT code, 7 runs (65 atoms): 146 to 383 s each on 16 vCPUs (AMD EPYC, Intel Xeon).", "RPBE single points that steer the search in the DFT code, 6 runs (65 atoms): 34 to 129 s each on 16 vCPUs (AMD EPYC, Intel Xeon, Intel Xeon 6975P-C).", "RPBE points that settle a saddle, and its search for lower states, in the DFT code, 12 runs (65 atoms): 26 to 65 s each on one H100.", "r²SCAN+rVV10 points that settle a saddle, and its search for lower states, in the DFT code (65 atoms): 42 s on one H100.", "PBEsol single points that steer the search in the DFT code, 5 runs (65 atoms): 11 to 15 s each on one H100.", "PBEsol points that settle a minimum, and its search for lower states, in the DFT code, 3 runs (65 atoms): 20 to 30 s each on one H100.", "RPBE single points that steer the search in the DFT code, 6 runs (65 atoms): 9 to 14 s each on one H100.", "RPBE points that settle a minimum, and its search for lower states, in the DFT code, 4 runs (65 atoms): 23 to 29 s each on one H100.", "r²SCAN+rVV10 points that settle a minimum, and its search for lower states, in the DFT code (65 atoms): 58 s on one H100."]}